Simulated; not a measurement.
{"formula": "Rb3U2PuS6", "space_group": "C2/m", "property": "band gap", "method": {"name": "HSE06, without phonons or spin–orbit coupling", "program": "dft", "known_error": "We have no test on such magnets, and in our tests on four magnetic dioxides of actinides HSE06 missed the measured gap by 0.3 eV on average."}, "notes": ["The least direct gap is taken within one spin.", "HSE06's band edges were sought on its k-mesh, at points where the ground state's bands lie at or near their edges, and where its own levels pointed to a narrower gap. So a place that symmetry doesn't fix is usually taken from those bands, and is only rough.", "HSE06 with spin–orbit coupling isn't set up here for magnets.", "Spin–orbit coupling, which is left out, splits a partly filled f shell, and may change this gap markedly.", "Coordinates of k are in the reciprocal axes of the conventional cell.", "The remaining notes are on the crystal's structure and ground state.", "A partly filled 5f shell has several states in r²SCAN, and a calculation can end in one that is up to 0.1 eV per atom above the lowest, with another gap and another ranking of the magnetic orders.", "The ground state's moments on uranium and plutonium are the spins alone, without the orbital moments that spin–orbit coupling brings. The real moments on uranium and plutonium, and their order, may be quite different, or they may vanish.", "r²SCAN puts the filled 5f levels of uranium and plutonium too high and the empty ones too low, which can close a gap, and then makes its magnetic order unreliable.", "r²SCAN+rVV10 can give a metal moments that are too large, or that the real one lacks, and can choose the wrong order."], "caution": "The crystal's structure or ground state is in some doubt; see the notes after the results.", "structure": {"cell": {"a": 7.154, "b": 12.448, "c": 8.011, "beta": 107.3}, "sites": [["Rb", "2a", 0, 0, 0], ["Rb", "4g", 0, 0.3347, 0], ["U", "4h", 0, 0.1668, 0.5], ["Pu", "2d", 0, 0.5, 0.5], ["S", "4i", 0.2313, 0, 0.6981], ["S", "8j", 0.2339, 0.3324, 0.6983]], "relaxed_in": "r²SCAN+rVV10", "starting_structure": "a calculated one from the Alexandria database"}, "values": {"band_gap_eV": 0.51, "gap_type": "indirect", "valence_top_at": "near k = (0.62, 0, −0.19)", "conduction_bottom_at": "zone-boundary point k = (0.5, 0.5, −0.5)", "least_direct_gap_eV": 0.59, "least_direct_gap_at": "zone-boundary point k = (0.5, 0.5, −0.5)", "band_gap_with_spin_orbit_eV": null}, "ground_state": {"method": "r²SCAN+rVV10", "program": "dft", "energy_above_hull_meV_per_atom": 0, "band_gap_eV": 0.0, "band_gap_with_spin_orbit_eV": 0.0, "magnetic_order": "ferromagnetic", "kind_of_order_is_decided_in_this_method": false}, "notes_on_the_results": {"notes": ["Both edges belong to the majority spin.", "The structure was relaxed as a metal's, since r²SCAN+rVV10 leaves it no gap.", "The remaining notes are on the crystal's structure and ground state.", "The magnetic order is undecided, since the lowest states are too close to rank with confidence.", "The gap depends on the order: in r²SCAN+rVV10 and on the same k-points, another state, with opposed spins and no net moment, has a gap of 0.29 eV."]}, "run_times": {"this_property": ["HSE06 single point with band energies, 2 runs (12 atoms, 48 k-points, spin-polarised): 37 min (bands at 7 k-points) and 44 min (bands at 8 k-points) on 16 vCPUs (Intel Xeon).", "HSE06 single point with band energies (12 atoms, 48 k-points, bands at 7 k-points, spin-polarised): 15 min on 32 vCPUs (AMD EPYC).", "PBEsol+U single point, 2 runs (12 atoms, 8 k-points, spin-polarised): 11 to 31 s each on 4 vCPUs (AMD EPYC).", "PBEsol+U search for the lowest filling of the orbitals (12 atoms, 8 k-points, spin-polarised, light settings): 2.3 min on 4 vCPUs (AMD EPYC).", "Together these used 30 vCPU-hours."]}}